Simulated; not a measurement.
{"title": "Nb dissolved in RhAl", "series": ["Guests in RhAl, on the Al site", "Guests in RhAl, on the Rh site", "Nb in intermetallic compounds, on a host atom's site"], "method": "Plane-wave PAW DFT in our DFT code, in a neutral periodic cell of the ideal crystal, of fixed size, at 0 K, with no zero-point energy or spin–orbit coupling. The learned potential PET-OMat-S 1.0 proposed starting structures, and gives none of the values. r²SCAN relaxed them with quicker settings: a 2×2×2 k-mesh, a smearing of 0.2 eV, coarser grids, larger cores for a host's late metals, and plane waves that fade out around 390 eV. r²SCAN's energies are single points at those structures, on a 8×8×8 mesh (interpolated from a coarser one) with that cutoff at 450 eV and a search for lower electronic and magnetic states, and are extrapolated from a smearing of 0.1 eV to none. PBEsol, RPBE and optB86b-vdW gave single points on the coarse mesh, with spin only where r²SCAN has moments and with those structures stretched to each one's own lattice, and take r²SCAN's correction for the mesh.", "definitions": "A solution energy is that of putting one guest atom in the crystal, and is positive where that costs energy. The guest comes from body-centred cubic Nb. A removed host atom goes to a reservoir at either of two limits. Each is where the host meets that pure element (face-centred cubic Rh; face-centred cubic Al) or, if that comes first, where the other element's vacancies cost nothing. Each method has its own limits, which are named as in r²SCAN. These are outer bounds, which ignore antisites, the host's other compounds and any that the guest would form. A relaxation volume is by how much the defect would swell a free crystal, from the cell's pressure. The strain energy is roughly what that swelling would take off the solution energy, and hasn't been taken off. A route's highest saddle includes the making of any vacancy, and so is its activation energy in equilibrium, along its easiest direction. Routes and sites that aren't listed aren't compared, and may be lower.", "known_errors": "These solution energies haven't been checked against measurements. In compounds, activation energies were on average 51% off the measured ones, and 9 of 10 were too high. That misses our mark for the values. In tests, a final mesh 1.6 times as dense moved 9 solution energies by 0.03 eV on average (0.9% of their size, and 0.06 eV at most). Cells of twice the size moved 15 solution energies by 0.05 eV on average (1.4% of their size, and 0.19 eV at most). VASP in our DFT code's place moved 9 solution energies by 0.01 eV on average (0.3% of their size, and 0.03 eV at most).", "doubts": ["Some of these results are doubtful; see the notes after them."], "host": {"name": "RhAl", "structure": "CsCl type", "space_group": "Pm-3m (221)", "r²SCAN lattice constants, Å": [2.979, 2.979, 2.979], "r²SCAN bulk modulus, GPa": 213, "supercell": "108 sites, at least 12.64 Å from their images", "formation energy, eV per atom": {"r²SCAN": -1.16, "PBEsol": -1.09, "RPBE": -1.06, "optB86b-vdW": -1.07}, "r²SCAN mean Bader charges, e": {"Rh": -2.15, "Al": 2.15}, "r²SCAN chemical potentials, in eV from the pure elements'": {"Rh-rich (where Al vacancies cost nothing)": {"Rh": -0.2, "Al": -2.13}, "Al-rich (where Rh vacancies cost nothing)": {"Rh": -1.98, "Al": -0.34}}}, "sites": {"on the Rh site": {"solution energy, eV": {"against pure Rh": {"r²SCAN": 3.04, "PBEsol": 2.92, "RPBE": 2.76, "optB86b-vdW": 2.82}, "Rh-rich (where Al vacancies cost nothing)": {"r²SCAN": 2.84, "PBEsol": 2.92, "RPBE": 2.52, "optB86b-vdW": 2.7}, "Al-rich (where Rh vacancies cost nothing)": {"r²SCAN": 1.06, "PBEsol": 0.98, "RPBE": 0.94, "optB86b-vdW": 0.97}}, "agreement": "r²SCAN, PBEsol, RPBE and optB86b-vdW put its value against pure Rh from 2.76 to 3.04 eV, a spread of 9% of r²SCAN's value.", "in r²SCAN": {"guest's nearest atoms' distances, Å": {"Al": [2.64, 2.64, 2.64, 2.64, 2.64, 2.64, 2.64, 2.64], "Rh": [3.01, 3.01, 3.01, 3.01, 3.02, 3.02]}, "guest's Bader charge, e": -0.58, "guest's Bader volume, Å³": 18.9, "guest's moment, μB": 1.12, "relaxation volume, Å³": 7.5, "guest's moment in the other methods, μB": {"PBEsol": 0.0, "RPBE": 0.0, "optB86b-vdW": 0.0}, "those distances in the perfect crystal, Å": {"Al": [2.58, 2.58, 2.58, 2.58, 2.58, 2.58, 2.58, 2.58], "Rh": [2.98, 2.98, 2.98, 2.98, 2.98, 2.98]}, "guest's distance from the site, Å": 0.0, "largest move of a host atom, Å": 0.06, "strain energy of the fixed cell, eV": 0.03, "atoms around the guest (x y z from it, Å)": "Al 1.52 -1.52 1.53; Al -1.53 -1.52 1.53; Al 1.52 -1.52 -1.53; Al 1.52 1.53 1.53; Al -1.52 -1.52 -1.53; Al 1.52 1.53 -1.53; Al -1.53 1.53 1.53; Al -1.52 1.52 -1.53; Rh 3.01 0.00 0.00; Rh 0.00 -3.01 0.00; Rh -3.01 0.00 0.00; Rh 0.00 3.01 0.00; Rh 0.00 0.00 3.02; Rh 0.00 0.00 -3.02"}}, "on the Al site": {"solution energy, eV": {"against pure Al": {"r²SCAN": 2.23, "PBEsol": 2.15, "RPBE": 2.01, "optB86b-vdW": 2.1}, "Rh-rich (where Al vacancies cost nothing)": {"r²SCAN": 0.1, "PBEsol": -0.03, "RPBE": 0.12, "optB86b-vdW": 0.08}, "Al-rich (where Rh vacancies cost nothing)": {"r²SCAN": 1.88, "PBEsol": 1.91, "RPBE": 1.7, "optB86b-vdW": 1.81}}, "agreement": "r²SCAN, PBEsol, RPBE and optB86b-vdW put its value against pure Al from 2.01 to 2.23 eV, a spread of 10% of r²SCAN's value.", "in r²SCAN": {"guest's nearest atoms' distances, Å": {"Rh": [2.61, 2.61, 2.61, 2.61, 2.61, 2.61, 2.61, 2.61], "Al": [3.01, 3.01, 3.01, 3.01, 3.01, 3.01]}, "guest's Bader charge, e": 1.44, "guest's Bader volume, Å³": 11.6, "guest's moment, μB": 0.0, "relaxation volume, Å³": 7.7, "those distances in the perfect crystal, Å": {"Rh": [2.58, 2.58, 2.58, 2.58, 2.58, 2.58, 2.58, 2.58], "Al": [2.98, 2.98, 2.98, 2.98, 2.98, 2.98]}, "guest's distance from the site, Å": 0.0, "largest move of a host atom, Å": 0.04, "strain energy of the fixed cell, eV": 0.03, "atoms around the guest (x y z from it, Å)": "Rh -1.51 1.51 1.51; Rh -1.51 -1.51 -1.50; Rh -1.51 1.51 -1.50; Rh -1.51 -1.51 1.50; Rh 1.51 -1.51 -1.50; Rh 1.51 1.51 -1.50; Rh 1.51 -1.51 1.50; Rh 1.51 1.51 1.51; Al 0.00 0.00 -3.01; Al 0.00 0.00 3.01; Al -3.01 0.00 0.00; Al 0.00 3.01 0.00; Al 0.00 -3.01 0.00; Al 3.01 0.00 0.00"}}}, "compared": {"Rh-rich (where Al vacancies cost nothing)": {"lowest of these sites": {"r²SCAN": "Al site", "PBEsol": "Al site", "RPBE": "Al site", "optB86b-vdW": "Al site"}, "each route's highest saddle over the guest on its lowest site, or in a pair with a vacancy where that lies lower, eV": {"by Rh vacancies": {"r²SCAN": 8.27, "PBEsol": 8.48, "RPBE": 7.26, "optB86b-vdW": 7.8}, "by Al vacancies": {"r²SCAN": 3.05, "PBEsol": 3.0, "RPBE": 2.74, "optB86b-vdW": 2.87}}, "such a pair's depth under the lowest site, with its vacancy paid for and with no clusters, eV": {"on Al sites": {"r²SCAN": 0.21, "PBEsol": 0.14, "RPBE": 0.13, "optB86b-vdW": 0.15}}, "lowest of these routes": {"r²SCAN": "by Al vacancies", "PBEsol": "by Al vacancies", "RPBE": "by Al vacancies", "optB86b-vdW": "by Al vacancies"}}, "Al-rich (where Rh vacancies cost nothing)": {"lowest of these sites": {"r²SCAN": "Rh site", "PBEsol": "Rh site", "RPBE": "Rh site", "optB86b-vdW": "Rh site"}, "each route's highest saddle over the guest on its lowest site, or in a pair with a vacancy where that lies lower, eV": {"by Rh vacancies": {"r²SCAN": 3.67, "PBEsol": 3.56, "RPBE": 3.22, "optB86b-vdW": 3.37}, "by Al vacancies": {"r²SCAN": 5.58, "PBEsol": 5.82, "RPBE": 5.05, "optB86b-vdW": 5.37}}, "such a pair's depth under the lowest site, with its vacancy paid for and with no clusters, eV": {"on Rh sites": {"r²SCAN": 0.13, "PBEsol": 0.1, "RPBE": 0.08, "optB86b-vdW": 0.08}}, "lowest of these routes": {"r²SCAN": "by Rh vacancies", "PBEsol": "by Rh vacancies", "RPBE": "by Rh vacancies", "optB86b-vdW": "by Rh vacancies"}}}, "notes_on_the_results": {"doubts": ["The route by Rh vacancies has doubts, which its own record lists."]}, "run_times": ["r²SCAN relaxation of the perfect supercell, in our DFT code (108 atoms): 87 s on 16 vCPUs (AMD EPYC).", "r²SCAN single points at the full cutoff, on the fine mesh with a search for lower electronic states, and on the coarse mesh, in our DFT code, 3 runs (108 atoms): 29 to 47 s each on one H100.", "single points in PBEsol, RPBE, optB86b-vdW, in our DFT code, 3 runs (108 atoms): 11 to 29 s each on one H100.", "relaxations of a reference crystal or molecule in each functional, in our DFT code, 8 runs (1 to 2 atoms): 4 to 16 s each on 8 vCPUs (AMD EPYC).", "a search for single sites' forms with the learned potential PET-OMat-S 1.0, which only proposes structures, 2 runs (108 atoms): 39 to 47 s each on 4 vCPUs (AMD EPYC).", "r²SCAN relaxations of one site, in our DFT code, 2 runs (108 atoms): 126 to 225 s each on 8 vCPUs (AMD EPYC 9755)."]}